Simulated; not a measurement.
{"formula": "Hf5Te4", "space_group": "I4/m", "property": "phonon-limited electrical resistivity", "method": {"name": "Harmonic phonons and their coupling to the electrons by linear response in PBEsol, without spin–orbit coupling, and then the Boltzmann equation, whose result our own script scales to the converged plasma energy", "program": "dft", "known_error": "In our tests on 16 compounds, which were without spin–orbit coupling, it gave 0.45 to 1.6 times the measured resistivities, and typically 0.75 times."}, "notes": ["The mesh of phonons stands for a supercell 11 Å wide. The electrons' smearing of 0.4 eV, with which the phonons were calculated, can hide a weak charge-density wave. For the sums over the Fermi surface, the phonons and their coupling were interpolated onto a much denser mesh.", "The resistivity that is given without an axis is the inverse of the conductivity's mean over directions, the mean free path is a mean too, and the plasma energy a root mean square.", "In our tests on 19 superconductors, which were without spin–orbit coupling, λ in PBEsol missed the value inferred from experiment by a factor of 1.4 on average.", "It's in PBEsol since the DFT code's linear response in r²SCAN could have outlasted the time that we give a run."], "values": {"resistivity_300K_microohm_cm": 63, "resistivity_by_axis_300K_microohm_cm": {"a": 72, "c": 49}, "resistivity_rise_300K_percent_per_K": 0.35, "resistivity_77K_microohm_cm": 12, "resistivity_of_8nm_wire_along_best_of_three_axes_300K_microohm_cm": 70, "current_weighted_mean_free_path_300K_nm": 4.2, "drude_lifetime_300K_fs": 10, "electronic_thermal_conductivity_by_wiedemann_franz_300K_W_per_m_K": 12, "plasma_energy_eV": 2.7, "plasma_energy_by_axis_eV": {"a": 2.5, "c": 3.1}, "root_mean_square_fermi_speed_1e6_m_per_s": 0.33, "states_of_both_spins_at_fermi_level_per_eV_per_atom": 0.61, "electron_phonon_coupling_lambda": 0.4, "transport_electron_phonon_coupling": 0.41, "phonon_energy_below_which_half_of_the_transport_coupling_lies_meV": 11, "phonon_energy_below_which_half_of_the_resistivity_at_77K_lies_meV": 10}, "structure": {"cell": {"a": 10.708, "c": 3.802}, "sites": [["Hf", "2a", 0, 0, 0], ["Hf", "8h", 0.3106, 0.3691, 0], ["Te", "8h", 0.0524, 0.2836, 0]], "relaxed_in": "r²SCAN", "starting_structure": "a calculated one from the Materials Project"}, "ground_state": {"method": "r²SCAN", "program": "dft", "energy_above_hull_meV_per_atom": 27, "magnetic_order": "none"}, "notes_on_the_results": {"notes": ["The values aren't for the structure given, but for the one to which it relaxes again in PBEsol, where its volume is 3.6% smaller.", "In μΩ cm, the resistivity is 1207 times the transport coupling, λ_tr, over the square of the plasma energy in eV, times 0.98 for how fully 300 K excites the phonons, and times 0.97 for the rest: the current favours the states that scatter least, and the bands change within kT of the Fermi level. The rise with temperature and the value at 77 K are by Ziman's formula, which at 77 K lay 10 to 80% above the full Boltzmann equation in our tests.", "The wire is a square one along c, the best of three directions at right angles, whose walls scatter every electron diffusely. Wires in other directions may differ: in our two tests on cubic metals, they gave up to 7% more in NiAl, and about twice as much in ReO₃.", "The mean free path isn't scaled to the converged plasma energy, and its convergence with the mesh for the Fermi surface wasn't checked. With an eighth of the points on the mesh for the Fermi surface, the resistivity comes out 2% higher, and changes by up to 3% along single directions, and the wire's differs by under 1%. The full mesh's density of states is within 3% of the converged one. The phonons' own mesh wasn't refined. The phonons were calculated directly at none of the wavevectors that would double the primitive cell, so an instability there could be missed."]}, "run_times": {"this_property": ["PBEsol single point, 2 runs (9 atoms): 8 s (48 k-points) and 22 s (648 k-points) on 4 vCPUs (AMD EPYC).", "PBEsol relaxation (9 atoms, 180 k-points, 7 steps): 33 s on 4 vCPUs (AMD EPYC).", "PBEsol DFPT electron–phonon coupling with its ground state, Boltzmann resistivity and Eliashberg equations (9 atoms, 9×9×9 k-mesh, 3×3×3 q-mesh, 22×22×22 fine k- and q-mesh): 17 h on 60 vCPUs (Intel Xeon).", "Together these used 1000 vCPU-hours."]}}